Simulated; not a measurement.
{"formula": "Y3RuSi3", "space_group": "C2/m", "property": "relaxed structure and formation energy", "method": {"name": "r²SCAN", "program": "dft", "known_error": "On alloys and other crystals with few anions or none in our tests, it missed measured formation enthalpies by 0.05 eV per atom and volumes by 1.5% on average. Its competing phases and elements may have used any of our builds. Put on one zero, their energies agreed within 0.13 meV per atom in nine of ten, but about one magnetic run in fifty ended in another state."}, "notes": ["A learned potential took the relaxation's first steps, and DFT finished it. No distortion of lower symmetry was looked for, except any that an order of spins or orbitals brings, so the crystal may be unstable against one.", "In our tests the cohesive energies of 22 transition metals missed by 0.4 eV per atom on average, and a compound carries its elements' errors in proportion.", "The states at the Fermi level are averaged over about 0.1 eV.", "A label such as Y1 counts that element's sites, in the structure's order.", "The formation energy is relative to hcp Y (ferromagnetic in r²SCAN, unlike the real metal; the moments lower that metal by about 40 meV per Y atom), hcp Ru and diamond Si."], "caution": "Some of these results are doubtful; see the notes after them.", "values": {"formation_energy_eV_per_atom": -0.918, "energy_above_hull_meV_per_atom": 0, "cohesive_energy_eV_per_atom": 5.58, "band_gap_eV": 0.0, "states_at_fermi_level_per_eV_per_atom": 0.46, "unenhanced_sommerfeld_coefficient_mJ_per_K2_per_mol_of_atoms": 1.07, "density_g_per_cm3": 5.28, "volume_Å3_per_atom": 20.32, "magnetic_order": "antiferromagnetic", "kind_of_order_is_decided_in_this_method": true, "net_moment_μB_per_formula_unit": 0.0, "dimensions_of_bonding": 3, "is_polar": false, "nearest_neighbours_Å": {"Ru–Si": 2.39, "Si–Si": 2.49, "Y–Si": 2.91}, "neighbours": {"Y1": "7 Si at 2.92 to 3.36 Å, 4 Ru (1 at 3.02, 2 at 3.10 and 1 at 3.13 Å) and 4 Y (1 at 3.55, 2 at 3.59 and 1 at 3.63 Å)", "Y2": "7 Si at 2.95 to 3.11 Å and 7 Y at 3.52 to 3.77 Å", "Y3": "6 Si at 2.91 to 3.21 Å, 2 Ru at 3.29 Å and 6 Y at 3.52 to 3.67 Å", "Ru": "4 Si (2 at 2.39, 1 at 2.41 and 1 at 2.54 Å), 6 Y at 3.02 to 3.29 Å and 2 Ru at 3.13 Å", "Si1": "3 Ru (2 at 2.39 and 1 at 2.41 Å), 1 Si at 2.78 Å and 5 Y (1 at 2.91, 2 at 3.02 and 2 at 3.15 Å) [1 more Y at 3.36 Å]", "Si2": "2 Si at 2.49 and 2.51 Å (106° apart) and 7 Y (4 at 2.95, 1 at 3.03 and 2 at 3.11 Å)", "Si3": "1 Si at 2.51 Å, 1 Ru at 2.54 Å (Si–Si–Ru 117°) and 7 Y at 2.92 to 3.21 Å"}, "lowest_mixture_of_other_formulas": [{"formula": "Y2RuSi2", "space_group": "C2/m", "share_of_atoms": 0.714, "formation_energy_eV_per_atom": -0.921, "structure_is_by_analogy": true}, {"formula": "YSi", "space_group": "Cmcm", "share_of_atoms": 0.286, "formation_energy_eV_per_atom": -0.9, "structure_is_from": "the Materials Project"}], "energy_above_that_mixture_meV_per_atom": -3}, "structure": {"cell": {"a": 10.62, "b": 4.224, "c": 13.585, "beta": 111}, "sites": [["Y", "4i", 0.0213, 0, 0.3761], ["Y", "4i", 0.103, 0, 0.9209], ["Y", "4i", 0.2452, 0, 0.2279], ["Ru", "4i", 0.2525, 0, 0.5857], ["Si", "4i", 0.3601, 0, 0.4571], ["Si", "4i", 0.3901, 0, 0.9251], ["Si", "4i", 0.4475, 0, 0.7614]], "relaxed_in": "r²SCAN", "before_relaxation": {"source": "a calculated one from the Alexandria database", "space_group": "C2/m", "cell": {"a": 10.626, "b": 4.228, "c": 13.61, "beta": 110.98}, "sites": [["Y", "4i", 0.0201, 0, 0.375], ["Y", "4i", 0.1024, 0, 0.9208], ["Y", "4i", 0.2451, 0, 0.2276], ["Ru", "4i", 0.253, 0, 0.5861], ["Si", "4i", 0.362, 0, 0.4569], ["Si", "4i", 0.3882, 0, 0.9256], ["Si", "4i", 0.448, 0, 0.7623]]}}, "notes_on_the_results": {"notes": ["The hull is built from a list of measured and predicted phases of these elements, in the same method. Most of those were relaxed by a learned potential and then loosely by DFT, which in a few left the potential's cell as it was. Unlike the crystal, the competing phases and elements weren't searched for opposed orders of spins that no one atom holds, which could lower some of them.", "Learned potentials relaxed some other structures of this formula and put them higher, and DFT didn't calculate them, so one may still be lower. The nearest is in space group Pnma, and is estimated to lie about 40 meV per atom higher.", "The relaxed crystal is itself among the listed phases, one from Alexandria.", "Each spin is spread over several atoms or lies between them. The spin density's absolute value adds up to 0.65 μB per formula unit, and the moments within atomic spheres, without their signs, to 0.23. The state that counts as parallel spins has a net moment of 0.46 μB per formula unit. DFT often gives a metal weak moments that the real one lacks, so this one's may not be real."]}, "run_times": {"relaxation_and_ground_state": ["The learned potential PET-MAD, first guess at the structure, which DFT may not use (14 atoms): 13 s on 4 vCPUs (AMD EPYC).", "r²SCAN single point, 22 runs: from 14 s (14 atoms, 144 k-points, light settings) to 5.0 min (28 atoms, 32 k-points, spin-polarised, light settings) on 4 vCPUs, summing to 45 min.", "r²SCAN single point, 14 runs: from 10 s (14 atoms, 144 k-points, spin-polarised, light settings) to 2.9 min (28 atoms, 192 k-points, spin-polarised) on 16 vCPUs, summing to 12 min.", "r²SCAN relaxation, 2 runs (14 atoms, 144 k-points, 6 steps): 12 s and 34 s (spin-polarised) on 16 vCPUs (AMD EPYC).", "r²SCAN single point (14 atoms, 144 k-points, spin-polarised, light settings): 2.1 min on 16 vCPUs (AMD EPYC).", "r²SCAN single point with band energies (28 atoms, 200 k-points, bands at 132 k-points, spin-polarised): 3.7 min on 16 vCPUs (Intel Xeon).", "Together these used 8.1 vCPU-hours."]}}